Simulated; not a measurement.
{"formula": "CsMn2PdBr8", "space_group": "P-1", "property": "magnetic ground state among collinear orders", "method": {"name": "r²SCAN+U+rVV10 (U = 1.7 eV on Mn)", "program": "dft", "known_error": "On oxides and halides with a U in our tests, it told rightly whether a magnet has a net moment or is an antiferromagnet in 158 of 184, missed measured ordered moments by 0.3 μB on average, and gave an order to 10 of 11 that really have none. Its competing phases and elements may have used any of our builds. Put on one zero, their energies agreed within 0.13 meV per atom in nine of ten, but about one magnetic run in fifty ended in another state."}, "notes": ["The moments are spins alone, and a site's is that within a sphere whose radius is about 0.4 of its atom's shortest bond.", "A label such as Br3 counts that element's sites, in the structure's order."], "caution": "Some of these results are doubtful; see the notes after them.", "values": {"magnetic_order": "antiferromagnetic", "kind_of_order_is_decided_in_this_method": false, "net_moment_μB_per_formula_unit": 0.0, "site_moments_μB": {"Mn": [4.34, -4.34], "Pd": [0.49, -0.49], "Br3": [0.1, -0.1]}, "list_of_orders": [{"order": "Mn opposed to Pd (spins opposed in all of the Mn–Pd pairs at 4.38 Å and none of the Mn–Mn pairs at 6.39 Å)", "energy_meV_per_magnetic_atom": -26}, {"order": "spins opposed in all of the Mn–Pd pairs at 4.38 Å and all of the Mn–Mn pairs at 6.39 Å", "energy_meV_per_magnetic_atom": -24}, {"order": "the ground state's order (spins opposed in 2/3 of the Mn–Pd pairs at 4.38 Å and 1/3 of the Mn–Mn pairs at 6.39 Å)", "energy_meV_per_magnetic_atom": -23}, {"order": "parallel spins (0.7 μB on Pd)", "energy_meV_per_magnetic_atom": 0}]}, "structure": {"cell": {"a": 6.575, "b": 6.605, "c": 9.346, "alpha": 91.77, "beta": 91.41, "gamma": 117.66}, "sites": [["Cs", "1a", 0, 0, 0], ["Mn", "2i", 0.3437, 0.668, 0.2718], ["Pd", "1b", 0, 0, 0.5], ["Br", "2i", 0.029, 0.3222, 0.6636], ["Br", "2i", 0.291, 0.9606, 0.6552], ["Br", "2i", 0.3332, 0.3007, 0.3372], ["Br", "2i", 0.3339, 0.6716, 0.0105]], "relaxed_in": "r²SCAN+U+rVV10 (U = 1.7 eV on Mn)", "starting_structure": "a calculated one from the Alexandria database"}, "ground_state": {"method": "r²SCAN+U+rVV10", "program": "dft", "energy_above_hull_meV_per_atom": 88}, "notes_on_the_results": {"notes": ["By their coarse meshes of k-points, the list's energies can be several meV off.", "The crystal's relaxation began in space group P-3 with 12 atoms in the primitive cell, and didn't keep that symmetry.", "The magnetic order is undecided, since the lowest states are too close to rank with confidence. One of them has a net moment of 9.0 μB per formula unit, and the values are for another. Spins are parallel out to 4.29 Å, and opposed in all of the Mn–Pd pairs at 4.36 Å and in all at 4.55 Å.", "This is the lowest state found from 19 collinear starts. The list's distances and energies, per Mn or Pd atom, are from rougher runs with fewer k-points, on the structure to which parallel spins first relaxed. With the two compared states relaxed and with the full k-points, this state lies 47 meV per Mn or Pd atom below parallel spins. The order that is lowest in the list ends 0.9 meV per Mn or Pd atom above this one. The list leaves out further states, from −20 up.", "This order ends lower than in the list, after a relaxation that strains the crystal by up to 4.3% and shifts atoms by up to 0.07 Å.", "The starting structure's symmetry leaves electrons in a partly filled degenerate level, which this order's lower symmetry splits. Parallel spins weren't found with it split alike, so the difference between the two isn't a coupling of spins alone.", "The crystal has moments on Pd, which has no U, and in our tests on such compounds the gap in r²SCAN+U+rVV10 was typically a third of HSE06's."]}}